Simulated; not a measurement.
{"material": "amorphous Si₂₉Sb₉Sn₈Te₅₄", "family": "selector and phase-change alloys", "design": {"base": "Te", "second": "Si", "second_percent": 29, "third": "Sn", "third_percent": 8, "fourth": "Sb", "fourth_percent": 9}, "nominal_atomic_percent": {"Sb": 9.0, "Si": 29.0, "Sn": 8.0, "Te": 54.0}, "method": "One cell of this glass, which learned potentials quenched from the melt and DFT then relaxed. One cell's values scatter about the glass's. The melts were cooled under a load, which was chosen to bring six trial glasses near their measured densities. So fast a quench leaves more disorder than a real glass has, and the composition may really crystallise or unmix. VASP then calculated the cells in r²SCAN+rVV10 at one k-point, without spin. A cell counts as relaxed if no force is over 0.15 eV/Å. A learned potential proposes how the ions follow a strain or a field, and directions in which it slides are pinned. That can leave one cell's modulus a fifth too high. The moduli are Voigt's averages, an upper bound. Neighbours are counted within 0.4 Å of the sum of their covalent radii but not across four-membered rings, and their means are over the atoms. The mean bond length averages each kind of bond's median. The formation energy is from the elements' crystals and molecules, whose runs had their own cutoff and k-meshes, with no correction. The electrons' responses are plain r²SCAN's. The spectrum is of independent electrons on a finer mesh, with the empty bands raised by HSE06's shift. Tauc's line is fitted where α is 100,000 to 400,000 per cm. The index is at 1550 nm, from that spectrum alone. The index leaves out the defects' absorption, below the Tauc gap or under 0.25 eV in r²SCAN. A nearly gapless cell's index can be a fifth from the others'.", "check_against_measurements": {"summary": "Against measurements on chalcogenide films and glasses, this method's mean error, and its root-mean-square error in a change, were: density 3% low and 4% (32 cases, and 1 with no value); Young's modulus 14% low and 20% (32 cases); index 7% high and 11% (18 cases); dielectric constant κ 4% high and 24% (8 cases, and 2 with no value); Tauc gap 22% low and 29% (27 cases). Over amorphous materials of all sorts, they were 1% high and 2% for 50 bond lengths, and 1% high and 13% for 53 coordination numbers. Between like materials the Tauc gap did no better than predicting no change. There were too few cases to judge dielectric constant κ. No formation energy or thermal conductivity was compared.", "properties": {"density": {"bar": "met", "least_change_taken_as_resolved": "10%"}, "Young's modulus": {"bar": "missed, with an error in a change of 20%, against a bar of 13% and 44% for predicting no change", "least_change_taken_as_resolved": "22%"}, "refractive index": {"bar": "missed, with an error in a change of 11%, against a bar of 3.5% and 22% for predicting no change", "least_change_taken_as_resolved": "13%"}, "mean bond length": {"bar": "missed, with an error in a change of 2.7% among films, against a bar of 2% and 22% for predicting no change", "least_change_taken_as_resolved": "4%"}, "mean coordination number": {"bar": "missed, with an error in a change of 13% (15% among films), against a bar of 10% and 69% for predicting no change", "least_change_taken_as_resolved": "17%"}}, "failed": {"Tauc gap, between like materials": "an error in a change of 29%, against a bar of 9% and 24% for predicting no change"}}, "atoms_in_the_cell": {"Sb": 8, "Si": 29, "Sn": 8, "Te": 54}, "density_g_per_cm3": 4.714, "youngs_modulus_gpa": 19.32, "mean_coordination": 2.828, "mean_bond_length_angstrom": 2.639, "formation_energy_ev_per_atom": 0.014, "static_dielectric_constant": 17.212, "refractive_index": 3.504, "tauc_gap_ev": 0.961, "bulk_modulus_gpa": 17.027, "shear_modulus_gpa": 7.369, "electronic_dielectric_constant": 10.747, "hse06_gap_between_levels_at_gamma_ev": 0.888, "failures": [], "structure_from_the_learned_potential": {"cubic_cell_side_angstrom": 14.975, "positions_angstrom": {"Sb": [[3.903, 3.306, 1.616], [10.792, 0.266, 7.194], [14.589, 4.247, 11.47], [11.106, 6.768, 11.853], [11.701, 5.972, 2.196], [13.59, 7.083, 3.996], [12.396, 8.695, 8.168], [3.063, 10.553, 0.874]], "Si": [[6.575, 11.951, 2.319], [7.616, 3.402, 14.066], [2.121, 3.964, 7.593], [5.394, 5.418, 2.209], [0.326, 6.469, 7.65], [1.907, 0.203, 7.124], [8.332, 13.898, 4.278], [12.783, 13.827, 13.351], [6.585, 3.766, 10.424], [13.114, 11.482, 13.338], [4.277, 12.316, 9.242], [4.267, 3.094, 7.464], [0.862, 2.054, 8.206], [6.195, 4.196, 6.637], [12.418, 9.406, 4.025], [12.883, 10.359, 0.449], [14.335, 8.527, 0.289], [10.453, 2.269, 3.4], [10.168, 9.817, 11.437], [0.582, 8.878, 13.321], [7.408, 4.648, 3.117], [12.459, 10.293, 11.407], [6.341, 6.384, 5.751], [2.514, 13.054, 1.582], [10.404, 14.061, 11.276], [8.857, 3.265, 1.955], [0.801, 14.216, 5.219], [0.35, 13.935, 1.476], [6.02, 5.096, 13.745]], "Sn": [[3.925, 9.242, 7.118], [7.941, 11.284, 7.1], [0.731, 10.545, 9.629], [12.892, 4.312, 5.791], [12.321, 2.683, 12.679], [14.729, 10.8, 4.29], [1.23, 5.055, 13.89], [3.438, 13.446, 12.67]], "Te": [[0.278, 8.952, 7.032], [5.037, 10.055, 2.851], [0.742, 8.224, 2.345], [2.623, 7.516, 13.186], [0.839, 1.784, 10.737], [3.831, 14.78, 0.315], [12.672, 3.241, 2.618], [6.073, 14.252, 3.245], [5.073, 12.024, 6.846], [2.275, 5.951, 9.17], [0.736, 11.418, 13.175], [8.052, 4.071, 8.387], [4.319, 6.57, 4.2], [10.338, 14.348, 13.838], [10.113, 2.793, 5.893], [8.07, 14.381, 6.736], [7.132, 1.71, 0.905], [10.387, 4.189, 11.104], [7.333, 12.007, 14.892], [4.125, 0.9, 6.19], [10.947, 9.474, 1.831], [12.889, 14.649, 10.946], [3.94, 3.583, 13.739], [7.306, 1.951, 12.076], [9.384, 8.546, 13.448], [9.445, 0.865, 9.719], [6.546, 8.07, 7.576], [9.751, 8.087, 9.608], [13.141, 5.566, 8.578], [5.678, 13.695, 10.742], [13.188, 6.33, 14.695], [2.654, 12.763, 4.142], [5.967, 7.041, 0.348], [0.195, 0.756, 3.264], [12.732, 11.474, 9.187], [1.303, 4.427, 1.686], [14.754, 0.16, 14.281], [8.537, 6.44, 4.462], [14.153, 8.298, 11.258], [8.98, 11.963, 10.748], [8.495, 11.361, 3.971], [1.933, 13.387, 9.007], [6.507, 2.766, 4.567], [4.403, 2.655, 9.941], [0.996, 5.085, 5.592], [6.416, 6.062, 11.472], [13.827, 12.918, 6.08], [3.858, 9.925, 10.018], [13.407, 12.325, 2.05], [10.462, 14.714, 3.135], [13.67, 1.791, 6.97], [4.887, 11.022, 13.718], [10.724, 9.234, 5.934], [9.891, 4.238, 14.793]]}}, "structure_relaxed_by_dft": {"cubic_cell_side_angstrom": 15.025, "positions_angstrom": {"Sb": [[3.802, 3.293, 1.636], [11.066, 0.254, 7.255], [14.762, 3.864, 11.494], [11.901, 6.65, 11.694], [11.302, 5.435, 3.054], [13.691, 6.8, 3.686], [12.603, 8.72, 7.837], [2.943, 10.574, 1.088]], "Si": [[6.755, 11.98, 2.305], [7.638, 3.44, 14.177], [2.031, 3.855, 7.719], [5.3, 5.428, 2.3], [0.221, 6.281, 7.116], [1.857, 0.213, 7.304], [8.37, 13.858, 4.465], [12.961, 13.944, 13.68], [6.701, 3.933, 10.555], [13.183, 11.588, 13.489], [4.326, 12.34, 9.375], [4.221, 3.135, 7.729], [0.802, 1.987, 8.489], [6.065, 4.272, 6.761], [12.624, 9.205, 3.759], [12.162, 9.802, 14.764], [13.947, 8.269, 14.735], [10.335, 2.089, 3.416], [10.618, 10.054, 11.213], [0.451, 8.919, 13.1], [7.288, 4.638, 3.283], [12.817, 10.785, 11.254], [6.066, 6.461, 5.859], [2.458, 13.093, 1.808], [10.649, 14.291, 11.417], [8.755, 3.286, 2.071], [1.01, 14.218, 5.323], [0.285, 14.035, 1.747], [6.037, 5.131, 13.883]], "Sn": [[3.814, 9.553, 7.07], [8.088, 11.377, 7.374], [0.393, 11.217, 8.115], [12.77, 3.934, 5.454], [12.568, 2.5, 13.01], [14.822, 10.773, 3.626], [1.157, 5.047, 13.722], [3.344, 13.497, 12.873]], "Te": [[0.274, 8.573, 6.135], [5.097, 10.179, 2.918], [0.362, 8.187, 1.752], [2.508, 7.546, 13.257], [1.236, 1.529, 10.97], [3.862, 14.728, 0.534], [12.534, 2.936, 2.465], [6.187, 14.297, 3.338], [5.259, 12.192, 7.017], [1.957, 6.067, 8.931], [0.712, 11.39, 13.589], [8.002, 4.266, 8.431], [4.125, 6.643, 4.211], [10.501, 14.623, 13.968], [10.075, 2.697, 5.907], [8.259, 14.396, 6.938], [7.068, 1.723, 0.915], [10.729, 4.195, 11.333], [7.963, 12.0, 0.253], [4.196, 0.848, 6.638], [10.872, 9.669, 1.912], [13.17, 14.934, 11.288], [3.959, 3.594, 13.835], [7.526, 2.057, 12.097], [10.249, 8.713, 13.385], [9.724, 0.995, 9.767], [6.231, 8.102, 7.716], [10.084, 8.264, 9.525], [12.868, 5.859, 8.001], [5.632, 13.742, 10.922], [13.237, 5.901, 14.324], [2.883, 12.828, 4.331], [5.919, 7.063, 0.459], [0.377, 0.849, 3.541], [12.806, 12.096, 9.104], [1.137, 4.324, 1.426], [14.955, 0.247, 14.58], [8.286, 6.488, 4.646], [14.464, 8.878, 10.772], [9.184, 12.142, 10.937], [8.439, 11.329, 4.31], [1.972, 13.513, 9.203], [6.37, 2.775, 4.749], [4.378, 3.037, 10.242], [1.006, 4.47, 5.486], [6.652, 6.188, 11.691], [14.053, 12.786, 5.934], [3.621, 10.033, 9.999], [13.318, 12.544, 1.857], [10.496, 14.598, 3.27], [13.355, 2.255, 8.315], [4.311, 10.88, 13.707], [10.942, 9.312, 5.692], [9.821, 4.32, 0.004]]}}, "run_times": ["melt and quench on a learned NEP in LAMMPS, and an anneal on PET-MAD-S 1.6, 6 runs (96 to 101 atoms): 1,202 to 1,680 s each on 4 vCPUs (AMD EPYC).", "r²SCAN+rVV10 relaxation in VASP, 6 runs (96 to 101 atoms): 571 to 3,922 s each on 16 vCPUs (AMD EPYC, Intel Xeon).", "r²SCAN response to a field in VASP, with no result: 129 s on 16 vCPUs (AMD EPYC).", "r²SCAN+rVV10 elastic constants in VASP, 6 runs (96 to 101 atoms): 795 to 1,534 s each on 16 vCPUs (AMD EPYC, Intel Xeon).", "HSE06 levels in VASP, 4 runs (96 to 101 atoms): 132 to 282 s each on 16 vCPUs (AMD EPYC, Intel Xeon).", "r²SCAN optical spectrum in VASP, 4 runs (96 to 101 atoms): 379 to 1,152 s each on 16 vCPUs (AMD EPYC, Intel Xeon).", "r²SCAN response to a field in VASP, 3 runs (99 to 101 atoms): 1,635 to 3,170 s each on 16 vCPUs (AMD EPYC, Intel Xeon).", "r²SCAN+rVV10 force constants in VASP, 3 runs (99 to 101 atoms): 632 to 951 s each on 16 vCPUs (AMD EPYC)."]}